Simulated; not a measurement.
{"conductor": "AuAl2 (fluorite)", "space_group": "Fm-3m (225)", "shape": "a free-standing (100) film with both faces ending in Al", "atoms_in_the_bare_cut's_repeat": "Al20Au9", "nominal_thickness_nm_at_r²SCAN's_lattice": 2.9, "series": ["The (100) films of AuAl2 (fluorite) with both faces ending in Al", "Conductors' bare films of about 3 nm in thickness"], "about": "The ballistic conductance counts the channels that are open along the current, with the atoms at rest. It's the most that this perfect periodic structure could pass, with ideal contacts, and isn't a resistivity: a real line conducts far less once it's longer than a mean free path, and roughness can scatter its surface's states most.", "method": "Plane-wave PAW DFT in VASP, in r²SCAN, PBEsol, RPBE and PBEsol+SOC, at 450 eV, with the datasets Al and Au, about 15 Å of vacuum and no dipole correction. The structure is r²SCAN's, and in PBEsol and RPBE it's scaled evenly to that method's own bulk volume, without being relaxed again. PBEsol+SOC adds spin–orbit coupling to PBEsol's converged potential, without further self-consistency. The self-consistent run, which gives the work function, has a Gaussian smearing of 0.06 eV, and k-points that span 60 Å or more. In its fixed potential we took the bands and their slopes at 66 k-points in r²SCAN. Our own script then continued each level linearly across its cell of that mesh, found the chemical potential at 300 K, and averaged the number of open channels over the electrons' energies. The bulk's values are calculated likewise, along the same direction. The nominal thickness is that of a layer that holds the conductor's atoms at the bulk's mean volume for an atom. The excess energy is at 0 K, over as much of the bulk crystal as its atoms make, with the rest as Al metal. That is a lower bound, as the conductor may form a richer compound before it can stand beside that element. 1 fΩ m² is 10⁻¹⁵ Ω m², and one quantum is 77.5 µS.", "structure_found_by": "It's a flat cut through the crystal. It keeps r²SCAN's bulk lattice along its plane, in the shortest repeat. PBEsol relaxed all its atoms, both as cut and from a shaken start with no symmetry. The shaken one ended no lower, to within 9 meV, so r²SCAN then relaxed the other. Longer repeats and other packings weren't searched, so it needn't be the lowest form, and a real film might reconstruct or break up. r²SCAN's relaxation has 0.1 eV of smearing, and k-points that span 40 Å or more. With those it also tried a start with parallel moments and one with mixed signs. No moment of 0.1 μB stayed that lowers the cell by 3 meV, so the final runs start with no spin.", "tests": "Our sums gave free electrons' exact conductance within 1% in one, two and three dimensions, but they can miscount at a node or a small gap, usually upwards, unless the mesh there is very fine. Several metals' bulk conductances are within about 1% of those that a second code, our DFT code, gave by another method, and CoSi's and CuAl2's within 3%. A finer mesh moved most tested bulks' by at most about 1%. In seven films, of Cu, Ru, Mo, NiAl, MoP, CoSi and NbAs, a cutoff of 600 eV, 5 Å more vacuum, denser k-points or a finer mesh for the bands moved r²SCAN's conductance by at most 1.1%, its excess energy by 0.4% and its work function by 0.03 eV (0.7%). ", "lab_check": "The conductance hasn't been checked against measurements. The work functions missed our check, on 24 clean faces of ten elements, in films of 1.5 nm or more, against Derry, Kern and Worth's recommended values (as arXiv:1902.07811 quotes them). On average r²SCAN's were 0.28 eV (5.9%) off, PBEsol's 0.20 eV (4.2%) and RPBE's 0.41 eV (8.7%), mostly too low, where our mark was 5%. Their changes between faces were 38 to 43% off, against a mark of 35%, though about 89% had the right sign.", "results": {"r²SCAN": {"ballistic_conductance_along": {"[011]": {"in_quanta_of_2e2_over_h_per_nm_of_width": 27.4, "per_area_of_the_cross_section_per_fOhm_m2": 0.733, "the_bulk's_per_fOhm_m2": 0.712, "over_the_bulk's": 1.03, "quanta_with_the_chemical_potential_shifted_by_eV": {"-0.2": 26.9, "-0.1": 26.7, "+0.1": 26.8, "+0.2": 23.7}, "conductivity_over_the_bulk's_if_all_states_had_one_lifetime": 0.866}, "[001]": {"in_quanta_of_2e2_over_h_per_nm_of_width": 28.1, "per_area_of_the_cross_section_per_fOhm_m2": 0.75, "the_bulk's_per_fOhm_m2": 0.734, "over_the_bulk's": 1.02, "quanta_with_the_chemical_potential_shifted_by_eV": {"-0.2": 27.8, "-0.1": 27.5, "+0.1": 27.5, "+0.2": 24.7}, "conductivity_over_the_bulk's_if_all_states_had_one_lifetime": 0.866}}, "density_of_states_at_the_chemical_potential_per_eV_and_atom_of_the_conductor": 0.369, "the_bulk's_density_of_states": 0.292, "work_function_eV": 4.28, "excess_energy_eV_per_atom": 0.129, "excess_energy_per_nominal_surface_J_m2": 1.66}, "PBEsol": {"lengths_scaled_by": 0.9993, "ballistic_conductance_along": {"[011]": {"in_quanta_of_2e2_over_h_per_nm_of_width": 27.8, "per_area_of_the_cross_section_per_fOhm_m2": 0.744, "the_bulk's_per_fOhm_m2": 0.717, "over_the_bulk's": 1.04, "quanta_with_the_chemical_potential_shifted_by_eV": {"-0.2": 27.2, "-0.1": 27.1, "+0.1": 27.6, "+0.2": 24.3}, "conductivity_over_the_bulk's_if_all_states_had_one_lifetime": 0.867}, "[001]": {"in_quanta_of_2e2_over_h_per_nm_of_width": 28.6, "per_area_of_the_cross_section_per_fOhm_m2": 0.764, "the_bulk's_per_fOhm_m2": 0.742, "over_the_bulk's": 1.03, "quanta_with_the_chemical_potential_shifted_by_eV": {"-0.2": 28.1, "-0.1": 27.9, "+0.1": 28.4, "+0.2": 25.6}, "conductivity_over_the_bulk's_if_all_states_had_one_lifetime": 0.867}}, "density_of_states_at_the_chemical_potential_per_eV_and_atom_of_the_conductor": 0.381, "the_bulk's_density_of_states": 0.302, "work_function_eV": 4.31, "excess_energy_eV_per_atom": 0.127, "excess_energy_per_nominal_surface_J_m2": 1.64}, "RPBE": {"lengths_scaled_by": 1.015, "ballistic_conductance_along": {"[011]": {"in_quanta_of_2e2_over_h_per_nm_of_width": 27.9, "per_area_of_the_cross_section_per_fOhm_m2": 0.733, "the_bulk's_per_fOhm_m2": 0.698, "over_the_bulk's": 1.05, "quanta_with_the_chemical_potential_shifted_by_eV": {"-0.2": 26.9, "-0.1": 27.0, "+0.1": 27.8, "+0.2": 24.6}, "conductivity_over_the_bulk's_if_all_states_had_one_lifetime": 0.869}, "[001]": {"in_quanta_of_2e2_over_h_per_nm_of_width": 28.5, "per_area_of_the_cross_section_per_fOhm_m2": 0.75, "the_bulk's_per_fOhm_m2": 0.727, "over_the_bulk's": 1.03, "quanta_with_the_chemical_potential_shifted_by_eV": {"-0.2": 27.4, "-0.1": 27.5, "+0.1": 28.4, "+0.2": 26.1}, "conductivity_over_the_bulk's_if_all_states_had_one_lifetime": 0.869}}, "density_of_states_at_the_chemical_potential_per_eV_and_atom_of_the_conductor": 0.383, "the_bulk's_density_of_states": 0.309, "work_function_eV": 4.2, "excess_energy_eV_per_atom": 0.112, "excess_energy_per_nominal_surface_J_m2": 1.4}, "PBEsol+SOC": {"lengths_scaled_by": 0.9993, "ballistic_conductance_along": {"[011]": {"in_quanta_of_2e2_over_h_per_nm_of_width": 23.4, "per_area_of_the_cross_section_per_fOhm_m2": 0.625, "the_bulk's_per_fOhm_m2": 0.666, "over_the_bulk's": 0.94, "quanta_with_the_chemical_potential_shifted_by_eV": {"-0.2": 23.7, "-0.1": 23.2, "+0.1": 24.0, "+0.2": 22.4}, "conductivity_over_the_bulk's_if_all_states_had_one_lifetime": 0.683}, "[001]": {"in_quanta_of_2e2_over_h_per_nm_of_width": 21.8, "per_area_of_the_cross_section_per_fOhm_m2": 0.584, "the_bulk's_per_fOhm_m2": 0.661, "over_the_bulk's": 0.883, "quanta_with_the_chemical_potential_shifted_by_eV": {"-0.2": 22.4, "-0.1": 21.9, "+0.1": 22.5, "+0.2": 21.2}, "conductivity_over_the_bulk's_if_all_states_had_one_lifetime": 0.683}}, "density_of_states_at_the_chemical_potential_per_eV_and_atom_of_the_conductor": 0.359, "the_bulk's_density_of_states": 0.302}}, "agreement_on_the_conductance_per_area": {"[011]": {"range_across_methods_as_percent_of_their_mean": 17, "it_is": "above the bulk's in some methods, and below it in others"}, "[001]": {"range_across_methods_as_percent_of_their_mean": 25, "it_is": "within 3% of the bulk's in at least one method"}}, "inside_the_film": {"about": "In r²SCAN. The shares of the conductance along [011] weigh each state by its projections on the atoms' spheres, which favour d orbitals.", "layers": 19, "spacings_of_the_top_layers_in_the_bulk_and_here_A": [[1.501, 1.472], [1.501, 1.495], [1.501, 1.507]], "percent_of_the_conductance_by_layer_from_the_top": [["Al2", 6.5], ["Au", 6.4], ["Al2", 3.7], ["Au", 6.0], ["Al2", 3.7], ["Au", 6.3], ["Al2", 3.7], ["Au", 6.5], ["Al2", 3.9], ["Au", 6.7], ["Al2", 3.9], ["Au", 6.5], ["Al2", 3.7], ["Au", 6.3], ["Al2", 3.7], ["Au", 6.0], ["Al2", 3.7], ["Au", 6.4], ["Al2", 6.5]], "surface_states": {"about": "States with over three quarters of their weight within 5 Å of the outermost atoms. We haven't tested which of them are topological.", "percent_of_the_conductance": 15, "percent_of_the_atoms_that_lie_there": 41}}, "structure_in_r²SCAN": {"repeat_A": [[4.2457, 0.0, 0.0], [0.0, 4.2457, 0.0]], "currents'_directions": {"[011]": [1.0, 0.0, 0.0], "[001]": [0.707, 0.707, 0.0]}, "atoms_A": [["Al", 2.123, 0.0, 7.512], ["Al", 4.246, 2.123, 7.512], ["Au", 4.246, 0.0, 8.985], ["Al", 4.246, 2.123, 10.48], ["Al", 2.123, 0.0, 10.48], ["Au", 2.123, 2.123, 11.986], ["Al", 2.123, 0.0, 13.499], ["Al", 4.246, 2.123, 13.499], ["Au", 4.246, 0.0, 14.991], ["Al", 4.246, 2.123, 16.485], ["Al", 2.123, 0.0, 16.485], ["Au", 2.123, 2.123, 17.995], ["Al", 2.123, 0.0, 19.492], ["Al", 4.246, 2.123, 19.492], ["Au", 4.246, 0.0, 21.0], ["Al", 4.246, 2.123, 22.508], ["Al", 2.123, 0.0, 22.508], ["Au", 2.123, 2.123, 24.005], ["Al", 2.123, 0.0, 25.515], ["Al", 4.246, 2.123, 25.515], ["Au", 4.246, 0.0, 27.009], ["Al", 4.246, 2.123, 28.501], ["Al", 2.123, 0.0, 28.501], ["Au", 2.123, 2.123, 30.014], ["Al", 2.123, 0.0, 31.52], ["Al", 4.246, 2.123, 31.52], ["Au", 4.246, 0.0, 33.015], ["Al", 4.246, 2.123, 34.488], ["Al", 2.123, 0.0, 34.488]]}, "run_times": ["r²SCAN relaxation of a bulk crystal, in VASP, 4 runs (1 to 3 atoms): 12 to 55 s each on 16 vCPUs (AMD EPYC, Intel Xeon).", "r²SCAN bands of a bulk crystal, in VASP (3 atoms): 250 s on 32 vCPUs (AMD EPYC).", "PBEsol relaxation of a bulk crystal, in VASP, 4 runs (1 to 3 atoms): 6 to 22 s each on 16 vCPUs (AMD EPYC, Intel Xeon).", "PBEsol bands of a bulk crystal, in VASP (3 atoms): 193 s on 32 vCPUs (AMD EPYC).", "RPBE relaxation of a bulk crystal, in VASP, 4 runs (1 to 3 atoms): 6 to 20 s each on 16 vCPUs (AMD EPYC, Intel Xeon).", "RPBE bands of a bulk crystal, in VASP (3 atoms): 157 s on 32 vCPUs (AMD EPYC).", "PBEsol bands with spin–orbit coupling of a bulk crystal, in VASP (3 atoms): 761 s on 32 vCPUs (Intel Xeon).", "PBEsol relaxation of a film, in VASP, 2 runs (29 atoms): 138 to 1,015 s each on 32 vCPUs (AMD EPYC, Intel Xeon).", "r²SCAN relaxation of a film, in VASP (29 atoms): 551 s on 32 vCPUs (AMD EPYC).", "r²SCAN single point of a film, in VASP, 2 runs (29 atoms): 1,278 to 1,632 s each on 32 vCPUs (AMD EPYC, Intel Xeon).", "r²SCAN bands of a film, in VASP (29 atoms): 1,163 s on 32 vCPUs (Intel Xeon).", "r²SCAN single point of a bulk crystal, in VASP, 2 runs (1 to 3 atoms): 20 to 73 s each on 16 vCPUs (AMD EPYC, Intel Xeon).", "PBEsol bands of a film, in VASP (29 atoms): 807 s on 32 vCPUs (AMD EPYC).", "PBEsol single point of a bulk crystal, in VASP, 2 runs (1 to 3 atoms): 5 to 31 s each on 16 vCPUs (AMD EPYC).", "RPBE bands of a film, in VASP (29 atoms): 1,152 s on 32 vCPUs (AMD EPYC).", "RPBE single point of a bulk crystal, in VASP, 2 runs (1 to 3 atoms): 37 to 40 s each on 16 vCPUs (AMD EPYC, Intel Xeon).", "PBEsol bands with spin–orbit coupling of a film, in VASP (29 atoms): 2,445 s on 32 vCPUs (AMD EPYC)."]}